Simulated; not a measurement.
{"formula": "CaAl2As2O7", "space_group": "R32", "property": "phonon spectrum", "method": {"name": "harmonic phonons by finite displacements in r²SCAN", "program": "The DFT code for the forces and phonopy 4.13 for the dynamical matrices, with our own scripts for the force constants, their interpolation and the sums", "known_error": "In our tests of r²SCAN on insulators without moments, the highest optical frequency at Γ, without any longitudinal shift, was typically 1.3% from the measured one (91 crystals) and the entropy at 298 K 1.2% (62), with nine in ten within about 6 and 4%, but one soft polar mode was 30% too low. Those tests had phonopy's usual interpolation, and not this one, which hasn't been tested against measurement. It's least sure for the softest sound waves, which it can make too stiff or too soft, and so for the displacements, above all in layers, chains or molecules."}, "notes": ["The force constants are from frozen waves at 4 distinct wavevectors, on a superlattice that is at least 10 Å across.", "The LO–TO splitting is from Born charges and ε∞ found by perturbation theory with r²SCAN.", "The optical frequencies at Γ are without the shift of the longitudinal modes.", "The sums over the modes are given whether or not the crystal survives to each temperature, and leave out anharmonicity and thermal expansion.", "An instability between the calculated wavevectors could be missed, as could a weak one to a uniform strain.", "The Debye temperature is that of a Debye spectrum with the same mean frequency, and can lie far from the usual one, which rests on the sound waves.", "Wavevectors q are in the reciprocal axes of the conventional cell.", "The remaining notes are on the crystal's structure and ground state.", "The gap in r²SCAN is typically 20 to 30% too narrow, by our tests."], "structure": {"cell": {"a": 5.112, "c": 22.973}, "sites": [["Ca", "3a", 0, 0, 0], ["Al", "6c", 0, 0, 0.4262], ["As", "6c", 0, 0, 0.2293], ["O", "3b", 0, 0, 0.5], ["O", "18f", 0.0134, 0.3859, 0.9352]], "relaxed_in": "r²SCAN", "starting_structure": "a calculated one from the Open Quantum Materials Database"}, "values": {"has_imaginary_modes": false, "highest_frequency_cm-1": 1081, "optical_frequencies_at_gamma_cm-1": [57, 57, 133, 133, 162, 175, 175, 224, 243, 249, 249, 275, 275, 288, 303, 384, 384, 396, 396, 469, 577, 577, 595, 598, 598, 700, 700, 703, 703, 730, 772, 779, 1047], "highest_longitudinal_frequency_at_gamma_cm-1": 1081, "frequencies_at_zone_boundary_cm-1": {"q = (0, 0, 3/2)": [35, 35, 48, 48, 115, 121, 146, 146, 170, 170, 231, 233, 233, 263, 286, 286, 289, 304, 388, 388, 393, 393, 474, 576, 576, 599, 599, 666, 701, 701, 703, 703, 730, 774, 782, 1081], "q = (1/2, 0, 1/2)": [68, 84, 102, 111, 133, 140, 156, 161, 176, 182, 202, 204, 250, 254, 275, 296, 296, 310, 341, 354, 384, 412, 467, 576, 596, 624, 630, 656, 667, 701, 702, 728, 767, 799, 815, 1036], "q = (0, 1/2, 1)": [76, 87, 91, 111, 112, 154, 166, 172, 176, 179, 190, 207, 245, 255, 271, 282, 304, 320, 342, 355, 390, 404, 468, 582, 597, 625, 634, 639, 667, 700, 706, 736, 763, 801, 809, 1039]}, "dispersion_cm-1": {"(ζ, 0, 0)": {"ζ = 0": [0, 0, 0, 57, 58, 133, 134, 162, 175, 201, 224, 243, 249, 250, 275, 281, 288, 303, 384, 388, 396, 420, 469, 577, 582, 595, 598, 625, 700, 700, 703, 730, 772, 779, 824, 1047], "ζ = 3/4*": [65, 73, 81, 104, 116, 136, 145, 164, 165, 177, 190, 217, 253, 271, 276, 286, 290, 298, 367, 374, 395, 409, 468, 584, 589, 613, 623, 636, 679, 701, 701, 734, 765, 781, 799, 1053], "ζ = 3/2": [76, 87, 91, 111, 112, 154, 166, 172, 176, 179, 190, 207, 245, 255, 271, 282, 304, 320, 342, 355, 390, 404, 468, 582, 597, 625, 634, 639, 667, 700, 706, 736, 763, 801, 809, 1039]}, "(ζ, ζ, 0)": {"ζ = 0": [0, 0, 0, 57, 58, 133, 134, 162, 175, 201, 224, 243, 249, 250, 275, 281, 288, 303, 384, 388, 396, 420, 469, 577, 582, 595, 598, 625, 700, 700, 703, 730, 772, 779, 824, 1047], "ζ = 1/3*": [81, 104, 112, 128, 136, 139, 151, 155, 174, 182, 187, 193, 244, 259, 270, 283, 305, 314, 356, 361, 394, 394, 460, 568, 607, 625, 637, 651, 655, 709, 718, 731, 763, 801, 802, 1035], "ζ = 1/2": [76, 87, 91, 111, 112, 154, 166, 172, 176, 179, 190, 207, 245, 255, 271, 282, 304, 320, 342, 355, 390, 404, 468, 582, 597, 625, 634, 639, 667, 700, 706, 736, 763, 801, 809, 1039]}, "(0, 0, ζ)": {"ζ = 0": [0, 0, 0, 57, 57, 133, 133, 162, 175, 175, 241, 249, 249, 267, 275, 275, 289, 303, 384, 384, 396, 396, 469, 577, 577, 598, 598, 667, 700, 700, 703, 703, 730, 777, 779, 1081], "ζ = 3/4*": [20, 24, 47, 62, 63, 127, 149, 152, 171, 179, 227, 236, 251, 265, 279, 283, 289, 303, 385, 387, 394, 395, 472, 576, 577, 598, 599, 666, 700, 701, 703, 703, 730, 775, 781, 1081], "ζ = 3/2": [35, 35, 48, 48, 115, 121, 146, 146, 170, 170, 231, 233, 233, 263, 286, 286, 289, 304, 388, 388, 393, 393, 474, 576, 576, 599, 599, 666, 701, 701, 703, 703, 730, 774, 782, 1081]}}, "density_of_states": {"bin_width_cm-1": 100, "percent_of_modes": [8, 23, 16, 12, 5, 5, 11, 14, 2, 0, 3]}, "mean_frequency_cm-1": 406, "mean_frequency_by_element_cm-1": {"Ca": 184, "Al": 485, "As": 239, "O": 463}, "debye_temperature_of_the_mean_frequency_K": 779, "widest_gap_cm-1": 211, "branch_groups": [{"branches": 18, "range_cm-1": [0, 320], "kinetic_energy_percent": {"O": 49, "As": 26, "Ca": 16}}, {"branches": 4, "range_cm-1": [341, 420], "kinetic_energy_percent": {"O": 56, "Al": 36}}, {"branches": 1, "range_cm-1": [460, 474], "kinetic_energy_percent": {"O": 53, "Al": 38}}, {"branches": 12, "range_cm-1": [568, 824], "kinetic_energy_percent": {"O": 72, "Al": 20}}, {"branches": 1, "range_cm-1": [1035, 1081], "kinetic_energy_percent": {"O": 79, "Al": 20}}], "zero_point_energy_meV_per_atom": 75.5, "vibrational_free_energy_meV_per_atom": {"50 K": 75, "100 K": 74, "200 K": 65, "298 K": 49, "600 K": -34, "1000 K": -198}, "vibrational_entropy_J_per_K_mol_atoms": {"50 K": 1.4, "100 K": 4.9, "200 K": 12.4, "298 K": 18.7, "600 K": 33.1, "1000 K": 45.0}, "isochoric_heat_capacity_J_per_K_mol_atoms": {"50 K": 3.0, "100 K": 7.7, "200 K": 14.0, "298 K": 17.9, "600 K": 22.5, "1000 K": 24.0}, "isochoric_specific_heat_at_298_K_J_per_g_K": 0.602, "mean_on_site_force_constant_N_per_m": {"Ca": 92, "Al": 468, "As": 417, "O": 264}, "rms_displacement_along_one_axis_at_298_K_Å": {"Ca": 0.095, "Al": 0.084, "As": 0.086, "O": 0.105}, "rms_displacement_along_one_axis_at_0_K_Å": {"Ca": 0.051, "Al": 0.046, "As": 0.04, "O": 0.061}, "rms_displacement_by_axis_at_298_K_Å": {"Ca": {"c": 0.094, "perpendicular to c": 0.095}, "Al": {"c": 0.092, "perpendicular to c": 0.08}, "As": {"c": 0.088, "perpendicular to c": 0.085}, "O": {"c": 0.113, "perpendicular to c": 0.101}}}, "ground_state": {"method": "r²SCAN", "program": "dft", "energy_above_hull_meV_per_atom": 18, "magnetic_order": "none"}, "notes_on_the_results": {"notes": ["For the interpolation, each force constant, apart from the dipoles' part, which is summed by Ewald's method, is shared among its pair's periodic images, with weights that fall as the seventh power of their distance, and the shares are then adjusted to meet Born and Huang's conditions of rotational invariance and zero stress. That leaves the modes at the superlattice's own wavevectors as they were calculated.", "The zone's boundary is listed only where a wave doubles the cell. The softest mode there has 48% of its kinetic energy on As, 32% on O and 12% on Al, and moves the atoms mostly perpendicular to c.", "The dispersion's lines are in the reciprocal axes of the conventional cell, and run from Γ up to the wave that doubles the primitive cell. A point with * is interpolated, which is least sure for the lowest branches, and can make a real mode imaginary, or an imaginary one real. At ζ = 0 the longitudinal modes have their shift for that direction."]}, "run_times": {"this_property": ["r²SCAN single point, 15 runs (12 atoms, 128 k-points): 17 to 30 s each on 4 vCPUs (AMD EPYC), summing to 6.4 min.", "r²SCAN single point, 44 runs (24 atoms, 64 k-points): 12 to 24 s each on 16 vCPUs (AMD EPYC), summing to 12 min.", "r²SCAN DFPT permittivity and Born charges with their ground state (12 atoms, 49 k-points, further k-points of its own for the field's response): 19 s on 4 vCPUs (AMD EPYC).", "phonopy, phonon spectrum and thermal properties from given force constants (12 atoms): 4 s on 4 vCPUs (AMD EPYC).", "phonopy, phonon spectrum and thermal properties from given force constants (12 atoms): 16 s on 1 vCPU (Intel Xeon).", "phonopy, phonon density of states from given force constants (12 atoms): 6 s on 1 vCPU (Intel Xeon).", "phonopy, phonon dispersion from given force constants (12 atoms): 1 s on 1 vCPU (Intel Xeon).", "Together these used 3.8 vCPU-hours."]}}